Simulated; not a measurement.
{"formula": "Mg2Ni3Si5", "space_group": "Cmc2_1", "property": "orbital make-up of the electronic states", "method": {"name": "r²SCAN, with Löwdin's projections of the states", "program": "our DFT code", "known_error": "In our tests on 61 crystals, our DFT code and VASP agreed within 0.05 eV on a centre and 1 point on a share nine times in ten, but another choice of orbitals often changes a share by 10 to 60% of itself, and typically moves a centre by 0.1 eV, or by 0.3 for an early metal's d and 0.7 for a metal's p."}, "notes": ["Our DFT code projects the states on free atoms' orbitals, made orthogonal by Löwdin's method, and our own script averages over energy, so counts and shares are approximate.", "A shell's centre is the mean energy of the middle 80% of its filled states, over all its element's atoms, and its marks are the means around their 10% and 90% points. Its count includes its share of the bonds, so a formally empty shell has one too.", "Energies are from the Fermi level, and states are counted down to −12 eV, or −17 for Si 3p. A shell may have gaps between its marks, so its centre is a mean and needn't be a level. Weight in a distant band can pull a mark far out, and the centre too.", "Densities of states are of both spins, and are converged to about 5%, except beside narrow peaks and in dips. Those at the Fermi level are averaged over about 0.1 eV, so beside a steep edge they take in its tail.", "The rest of the states lies in shells that aren't named, such as most elements' outer s, or in no orbital, as between the atoms. Most metals' empty p shells aren't projected on, so their neighbours' counts and shares take in part of that weight."], "values": {"filled_shells": {"Ni 3d": {"electrons_per_atom": 8.9, "centre_eV": -2.89, "lower_mark_eV": -4.7, "upper_mark_eV": -1.5}, "Si 3p": {"electrons_per_atom": 3.1, "centre_eV": -4.46, "lower_mark_eV": -9.0, "upper_mark_eV": -1.0}}, "states_at_the_fermi_level_per_eV_per_atom": 0.25, "mean_states_per_eV_per_atom_in_ranges_from_the_fermi_level": {"−1.5 to 0 eV": 0.41, "−0.3 to 0 eV": 0.24, "0 to 0.3 eV": 0.24, "0 to 1.5 eV": 0.27}, "shares_at_the_fermi_level_percent": {"Si 3p": 46, "Ni 3d": 25, "the rest": 29}, "states_at_the_fermi_level_per_eV_per_atom_of_its_element": {"Ni 3d": 0.21, "Si 3p": 0.24}}, "structure": {"cell": {"a": 3.775, "b": 22.313, "c": 6.402}, "sites": [["Mg", "4a", 0, 0.024, 0], ["Mg", "4a", 0, 0.3255, 0.0528], ["Ni", "4a", 0, 0.111, 0.7544], ["Ni", "4a", 0, 0.274, 0.5664], ["Ni", "4a", 0, 0.4478, 0.7822], ["Si", "4a", 0, 0.0985, 0.3908], ["Si", "4a", 0, 0.2071, 0.863], ["Si", "4a", 0, 0.2107, 0.2684], ["Si", "4a", 0, 0.3802, 0.487], ["Si", "4a", 0, 0.4484, 0.1586]], "relaxed_in": "r²SCAN", "starting_structure": "a calculated one from the Alexandria database"}, "ground_state": {"method": "r²SCAN", "program": "our DFT code", "energy_above_hull_meV_per_atom": 85, "magnetic_order": "none"}, "notes_on_the_results": {"notes": ["Within 1.5 eV of the Fermi level the density of states, per eV and atom and averaged over about 0.1 eV, is highest (0.55) at the lower end of that range. Within 1.5 eV of the Fermi level it is lowest (0.20) at +0.55 eV."]}, "run_times": {"this_property": ["Our DFT code, r²SCAN single point with density of states (20 atoms, 600 k-points, 3,240-point k-mesh for the density of states): 3.8 min on 16 vCPUs (Intel Xeon)."]}}